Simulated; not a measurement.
{"formula": "Ba11Os4O24", "space_group": "I4_1/a", "property": "band gap", "method": {"name": "HSE06, without phonons or spin–orbit coupling", "program": "dft", "known_error": "In our one test on a magnet of a 4d or 5d metal HSE06's gap was about 2 eV wider than the measured one, and in 44 magnetic insulators of 3d metals it missed by 0.7 eV on average."}, "notes": ["Spin–orbit coupling, which is left out, may change this gap.", "An atomic sphere holds only a third to three quarters of a 4d or 5d ion's spin.", "Coordinates of k are in the reciprocal axes of the conventional cell.", "The remaining notes are on the crystal's structure and ground state.", "The magnetic orders were compared without spin–orbit coupling, which is strong on Os, and can change which is lowest.", "r²SCAN can choose the wrong magnetic order, or give one to a crystal that really has none."], "caution": "Some of these results are doubtful; see the notes after them.", "structure": {"origin_choice": 2, "cell": {"a": 12.273, "c": 16.675}, "sites": [["Ba", "4a", 0, 0.25, 0.125], ["Ba", "8e", 0, 0.25, 0.3599], ["Ba", "16f", 0.0264, 0.0398, 0.7208], ["Ba", "16f", 0.2081, 0.0123, 0.1356], ["Os", "8c", 0, 0, 0], ["Os", "8d", 0, 0, 0.5], ["O", "16f", 0.0117, 0.489, 0.1137], ["O", "16f", 0.0696, 0.4244, 0.5812], ["O", "16f", 0.0972, 0.1179, 0.4801], ["O", "16f", 0.0973, 0.4363, 0.4238], ["O", "16f", 0.1143, 0.3844, 0.9886], ["O", "16f", 0.111, 0.1087, 0.0024]], "relaxed_in": "r²SCAN", "starting_structure": "a calculated one from the Materials Project"}, "values": {"band_gap_eV": 1.33, "gap_type": "indirect, but nearly direct", "valence_top_at": "zone-boundary point k = (0.5, 0.5, 0)", "conduction_bottom_at": "Γ", "least_direct_gap_eV": 1.34, "least_direct_gap_at": "Γ", "band_gap_with_spin_orbit_eV": null, "sizes_of_the_largest_moments_within_atomic_spheres_μB": {"Os": 0.89, "O": 0.1}}, "ground_state": {"method": "r²SCAN", "program": "dft", "energy_above_hull_meV_per_atom": 0, "band_gap_eV": 0.25, "band_gap_with_spin_orbit_eV": 0.19, "magnetic_order": "antiferromagnetic", "kind_of_order_is_decided_in_this_method": false}, "notes_on_the_results": {"notes": ["HSE06 can hold up moments and open a false gap in a compound of a 4d or 5d metal that is really a metal, as many ruthenates and molybdates are.", "HSE06 with spin–orbit coupling isn't set up here for magnets. The change that the coupling makes in r²SCAN would leave a gap of 1.27 eV, but what it does to this partly filled shell there needn't hold in HSE06.", "The remaining notes are on the crystal's structure and ground state.", "The magnetic order is undecided, since the lowest states are too close to rank with confidence.", "The gap depends on the order: in r²SCAN and on the same k-points, another state, with a net moment of 1.0 μB per formula unit, has a gap that is 0.05 eV narrower.", "The ground state's band edges weren't searched for again with spin–orbit coupling, so its gap with that may be too wide."]}, "run_times": {"this_property": ["HSE06 single point with band energies, 2 runs (78 atoms, 4 k-points, spin-polarised): 2.9 min (bands at 2 k-points) and 6.8 min (bands at 9 k-points) on 32 vCPUs (Intel Xeon)."]}}